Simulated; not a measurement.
{"series": "AlN with n Li on cation sites and n P on cation sites, in a cell of 48 formula units, stress-free", "what_changes": "the number n", "about": "These values are gathered from the members' own records, and the series may have further members that aren't given here. A pair of members is compared in the methods that have both. The methods disagree on it if two put it in opposite orders, each by more than any stated margin, and it's otherwise too close to tell if one is within that margin. Signs are counted likewise. A percentage is null where the mean size is within the margin. Agreement between methods doesn't show that they're right.", "quantities": [{"quantity": "the rock salt phase's energy over the wurtzite phase's, in meV per formula unit", "methods_and_checks": ["DFT, from structures that the learned potential PET-MAD proposed. Each semilocal functional has its own relaxations, and any other method is a single point on those of r²SCAN+rVV10. Rock salt's cations are always quasi-random. The nearest checks against measurements follow, for r²SCAN+rVV10. The dopant's share past which rock salt is lower than wurtzite, against where it first appears in films: 33% off on 4 values (mark 25%). This missed our marks. It's 49% against 35 to 40% in AlScN, 37% against 58% in ZnMgO, and 19% against 30% in AlCrN."], "members": [{"member": "n = 0 (Al48N48)", "r²SCAN+rVV10": 300.9, "r²SCAN": 342.2, "PBEsol": 208.7, "LDA": 194.0, "HSE06": 290.4, "RPA@r²SCAN": 313.4}, {"member": "n = 2 (Al44Li2P2N48)", "r²SCAN+rVV10": 325.9, "r²SCAN": 366.8, "PBEsol": 228.1, "LDA": 212.7, "HSE06": 317.5}, {"member": "n = 4 (Al40Li4P4N48)", "r²SCAN+rVV10": 221.9, "r²SCAN": 263.1, "PBEsol": 127.6, "LDA": 107.8, "HSE06": 215.3}, {"member": "n = 6 (Al36Li6P6N48)", "r²SCAN+rVV10": 206.4, "r²SCAN": 245.2, "PBEsol": 112.5, "LDA": 91.9, "HSE06": 203.6}, {"member": "n = 8 (Al32Li8P8N48)", "r²SCAN+rVV10": 184.7, "r²SCAN": 217.9, "PBEsol": 105.2, "LDA": 89.7, "HSE06": 180.3}], "agreement": {"margin": 2.0, "all methods": {"on_each_member's_sign": {"agree": 5, "disagree": 0}, "on_each_pair's_order": {"agree": 10, "disagree": 0}}, "r²SCAN against r²SCAN+rVV10": {"on_each_member's_sign": {"agree": 5, "disagree": 0}, "on_each_pair's_order": {"agree": 10, "disagree": 0}, "mean_difference": 39.1, "mean_absolute_difference_as_percent_of_the_mean_size": 15.8, "mean_absolute_difference_in_changes_between_members_as_percent_of_their_mean_size": 4.9}, "PBEsol against r²SCAN+rVV10": {"on_each_member's_sign": {"agree": 5, "disagree": 0}, "on_each_pair's_order": {"agree": 10, "disagree": 0}, "mean_difference": -91.5, "mean_absolute_difference_as_percent_of_the_mean_size": 36.9, "mean_absolute_difference_in_changes_between_members_as_percent_of_their_mean_size": 10.3}, "LDA against r²SCAN+rVV10": {"on_each_member's_sign": {"agree": 5, "disagree": 0}, "on_each_pair's_order": {"agree": 10, "disagree": 0}, "mean_difference": -109.0, "mean_absolute_difference_as_percent_of_the_mean_size": 43.9, "mean_absolute_difference_in_changes_between_members_as_percent_of_their_mean_size": 12.3}, "HSE06 against r²SCAN+rVV10": {"on_each_member's_sign": {"agree": 5, "disagree": 0}, "on_each_pair's_order": {"agree": 10, "disagree": 0}, "mean_difference": -6.54, "mean_absolute_difference_as_percent_of_the_mean_size": 2.6, "mean_absolute_difference_in_changes_between_members_as_percent_of_their_mean_size": 5.1}}}, {"quantity": "the wurtzite phase's gap, in eV", "methods_and_checks": ["DFT, from structures that the learned potential PET-MAD proposed. Each semilocal functional has its own relaxations, and any other method is a single point on those of r²SCAN+rVV10. The gap counts a defect's level. The nearest checks against measurements follow. The HSE06 gap, against AlScN, AlBN, AlYN and ZnMgO films: 12% off on 13 values (mark 10%); the changes are 39% off; 7 of 8 go the right way. This missed our marks."], "members": [{"member": "n = 0 (Al48N48)", "r²SCAN+rVV10": 4.89, "r²SCAN": 4.9, "PBEsol": 4.11, "LDA": 4.42, "HSE06": 5.63, "G₀W₀@r²SCAN": 6.42}, {"member": "n = 2 (Al44Li2P2N48)", "r²SCAN+rVV10": 3.77, "r²SCAN": 3.78, "PBEsol": 3.12, "LDA": 3.32, "HSE06": 4.56}, {"member": "n = 4 (Al40Li4P4N48)", "r²SCAN+rVV10": 1.88, "r²SCAN": 1.89, "PBEsol": 1.4, "LDA": 1.48, "HSE06": 2.71}, {"member": "n = 6 (Al36Li6P6N48)", "r²SCAN+rVV10": 1.02, "r²SCAN": 1.01, "PBEsol": 0.63, "LDA": 0.72, "HSE06": 1.83}, {"member": "n = 8 (Al32Li8P8N48)", "r²SCAN+rVV10": 0.63, "r²SCAN": 0.62, "PBEsol": 0.27, "LDA": 0.34, "HSE06": 1.45}], "agreement": {"margin": 0.03, "all methods": {"on_each_member's_sign": {"agree": 5, "disagree": 0}, "on_each_pair's_order": {"agree": 10, "disagree": 0}}, "r²SCAN against r²SCAN+rVV10": {"on_each_member's_sign": {"agree": 5, "disagree": 0}, "on_each_pair's_order": {"agree": 10, "disagree": 0}, "mean_difference": 0.002, "mean_absolute_difference_as_percent_of_the_mean_size": 0.4, "mean_absolute_difference_in_changes_between_members_as_percent_of_their_mean_size": 0.5}, "PBEsol against r²SCAN+rVV10": {"on_each_member's_sign": {"agree": 5, "disagree": 0}, "on_each_pair's_order": {"agree": 10, "disagree": 0}, "mean_difference": -0.532, "mean_absolute_difference_as_percent_of_the_mean_size": 21.8, "mean_absolute_difference_in_changes_between_members_as_percent_of_their_mean_size": 9.8}, "LDA against r²SCAN+rVV10": {"on_each_member's_sign": {"agree": 5, "disagree": 0}, "on_each_pair's_order": {"agree": 10, "disagree": 0}, "mean_difference": -0.382, "mean_absolute_difference_as_percent_of_the_mean_size": 15.7, "mean_absolute_difference_in_changes_between_members_as_percent_of_their_mean_size": 4.5}, "HSE06 against r²SCAN+rVV10": {"on_each_member's_sign": {"agree": 5, "disagree": 0}, "on_each_pair's_order": {"agree": 10, "disagree": 0}, "mean_difference": 0.798, "mean_absolute_difference_as_percent_of_the_mean_size": 32.7, "mean_absolute_difference_in_changes_between_members_as_percent_of_their_mean_size": 1.9}}}, {"quantity": "the barrier to uniform reversal by the layered hexagonal structure, in meV per formula unit", "methods_and_checks": ["DFT, from structures that the learned potential PET-MAD proposed. Each semilocal functional has its own relaxations, and any other method is a single point on those of r²SCAN+rVV10. A barrier is its top over the starting state, so it leaves out the larger climb from any lower structure on the way. Barriers have no measured values. The nearest checks against measurements follow, for r²SCAN+rVV10. The steepest slope of a uniform reversal's energy against its polarisation, in stress-free cells, against alloy films' coercive fields: 4.0 times as large on 9 values (mark 50%). This missed our marks. In clamped AlScN it's 6 times. Films switch by nuclei and moving walls. That slope's relative changes, against those of coercive fields: the changes are 39% off; 12 of 14 go the right way. This met our marks."], "members": [{"member": "n = 0 (Al48N48)", "r²SCAN+rVV10": 226.2, "r²SCAN": 234.8, "PBEsol": 194.5, "LDA": 194.1, "HSE06": 223.6, "RPA@r²SCAN": 243.0}, {"member": "n = 2 (Al44Li2P2N48)", "r²SCAN+rVV10": 224.7, "r²SCAN": 234.1, "PBEsol": 190.5, "LDA": 188.0, "HSE06": 222.8}, {"member": "n = 4 (Al40Li4P4N48)", "r²SCAN+rVV10": 160.6, "r²SCAN": 170.1, "PBEsol": 127.6, "LDA": 121.9, "HSE06": 157.7}, {"member": "n = 6 (Al36Li6P6N48)", "r²SCAN+rVV10": 150.1, "r²SCAN": 159.2, "PBEsol": 118.0, "LDA": 112.5, "HSE06": 147.8}, {"member": "n = 8 (Al32Li8P8N48)", "r²SCAN+rVV10": 213.2, "r²SCAN": 223.3, "PBEsol": 170.4, "LDA": 163.6, "HSE06": 209.9}], "agreement": {"margin": 2.0, "all methods": {"on_each_member's_sign": {"agree": 5, "disagree": 0}, "on_each_pair's_order": {"agree": 9, "disagree": 0, "too_close_to_tell": 1}}, "r²SCAN against r²SCAN+rVV10": {"on_each_member's_sign": {"agree": 5, "disagree": 0}, "on_each_pair's_order": {"agree": 9, "disagree": 0, "too_close_to_tell": 1}, "mean_difference": 9.34, "mean_absolute_difference_as_percent_of_the_mean_size": 4.8, "mean_absolute_difference_in_changes_between_members_as_percent_of_their_mean_size": 1.6}, "PBEsol against r²SCAN+rVV10": {"on_each_member's_sign": {"agree": 5, "disagree": 0}, "on_each_pair's_order": {"agree": 9, "disagree": 0, "too_close_to_tell": 1}, "mean_difference": -34.8, "mean_absolute_difference_as_percent_of_the_mean_size": 17.8, "mean_absolute_difference_in_changes_between_members_as_percent_of_their_mean_size": 11.2}, "LDA against r²SCAN+rVV10": {"on_each_member's_sign": {"agree": 5, "disagree": 0}, "on_each_pair's_order": {"agree": 9, "disagree": 0, "too_close_to_tell": 1}, "mean_difference": -38.9, "mean_absolute_difference_as_percent_of_the_mean_size": 20.0, "mean_absolute_difference_in_changes_between_members_as_percent_of_their_mean_size": 17.1}, "HSE06 against r²SCAN+rVV10": {"on_each_member's_sign": {"agree": 5, "disagree": 0}, "on_each_pair's_order": {"agree": 9, "disagree": 0, "too_close_to_tell": 1}, "mean_difference": -2.6, "mean_absolute_difference_as_percent_of_the_mean_size": 1.3, "mean_absolute_difference_in_changes_between_members_as_percent_of_their_mean_size": 1.6}}}, {"quantity": "the barrier on the lowest free path found, in meV per formula unit", "methods_and_checks": ["DFT, from structures that the learned potential PET-MAD proposed. Each semilocal functional has its own relaxations, and any other method is a single point on those of r²SCAN+rVV10. A barrier is its top over the starting state, so it leaves out the larger climb from any lower structure on the way. On a free path the rows of atoms needn't reverse in step, so its barrier depends on the cell's size. The main method is r²SCAN+rVV10. The other methods have only the saddle that is highest in the main one. Barriers have no measured values. The nearest checks against measurements follow, for r²SCAN+rVV10. The steepest slope of a uniform reversal's energy against its polarisation, in stress-free cells, against alloy films' coercive fields: 4.0 times as large on 9 values (mark 50%). This missed our marks. In clamped AlScN it's 6 times. Films switch by nuclei and moving walls. That slope's relative changes, against those of coercive fields: the changes are 39% off; 12 of 14 go the right way. This met our marks."], "members": [{"member": "n = 0 (Al48N48)", "r²SCAN+rVV10": 95.0, "r²SCAN": 91.4, "PBEsol": 92.5, "LDA": 96.0, "HSE06": 92.0}, {"member": "n = 2 (Al44Li2P2N48)", "r²SCAN+rVV10": 86.2, "r²SCAN": 83.5, "PBEsol": 82.0, "LDA": 84.5, "HSE06": 84.4}, {"member": "n = 4 (Al40Li4P4N48)", "r²SCAN+rVV10": 64.4, "r²SCAN": 61.5, "PBEsol": 61.6, "LDA": 63.5, "HSE06": 61.6}, {"member": "n = 6 (Al36Li6P6N48)", "r²SCAN+rVV10": 45.7, "r²SCAN": 42.7, "PBEsol": 45.7, "LDA": 47.9, "HSE06": 43.1}, {"member": "n = 8 (Al32Li8P8N48)", "note": "Its own record lists a doubt. r²SCAN+rVV10 found no saddle near the free path's top, which was only relaxed across PET-MAD's path, and wasn't relaxed in other functionals. ", "HSE06": 44.5}]}, {"quantity": "the polarisation that reverses by the layered hexagonal structure, in μC/cm²", "methods_and_checks": ["DFT, from structures that the learned potential PET-MAD proposed. Each semilocal functional has its own relaxations, and any other method is a single point on those of r²SCAN+rVV10. The nearest checks against measurements follow, for r²SCAN+rVV10. The polarisation, against the remanent one of AlScN, AlBN, AlYN, AlGdN, GaScN and ZnMgO films: 7% off on 15 values (mark 10%); the changes are 37% off; 6 of 6 go the right way. This met our marks."], "members": [{"member": "n = 0 (Al48N48)", "r²SCAN+rVV10": 135.0, "r²SCAN": 134.7, "PBEsol": 133.8, "LDA": 136.0}, {"member": "n = 2 (Al44Li2P2N48)", "r²SCAN+rVV10": 135.9, "r²SCAN": 135.7, "PBEsol": 134.7, "LDA": 136.9}, {"member": "n = 4 (Al40Li4P4N48)", "r²SCAN+rVV10": 134.7, "r²SCAN": 134.5, "PBEsol": 133.5, "LDA": 135.4}, {"member": "n = 6 (Al36Li6P6N48)", "r²SCAN+rVV10": 130.8, "r²SCAN": 130.6, "PBEsol": 129.6, "LDA": 131.6}, {"member": "n = 8 (Al32Li8P8N48)", "r²SCAN+rVV10": 137.5, "r²SCAN": 137.4, "PBEsol": 136.3, "LDA": 138.2}], "agreement": {"margin": 0.3, "all methods": {"on_each_member's_sign": {"agree": 5, "disagree": 0}, "on_each_pair's_order": {"agree": 9, "disagree": 0, "too_close_to_tell": 1}}, "r²SCAN against r²SCAN+rVV10": {"on_each_member's_sign": {"agree": 5, "disagree": 0}, "on_each_pair's_order": {"agree": 9, "disagree": 0, "too_close_to_tell": 1}, "mean_difference": -0.2, "mean_absolute_difference_as_percent_of_the_mean_size": 0.1, "mean_absolute_difference_in_changes_between_members_as_percent_of_their_mean_size": 2.7}, "PBEsol against r²SCAN+rVV10": {"on_each_member's_sign": {"agree": 5, "disagree": 0}, "on_each_pair's_order": {"agree": 9, "disagree": 0, "too_close_to_tell": 1}, "mean_difference": -1.2, "mean_absolute_difference_as_percent_of_the_mean_size": 0.9, "mean_absolute_difference_in_changes_between_members_as_percent_of_their_mean_size": 0.0}, "LDA against r²SCAN+rVV10": {"on_each_member's_sign": {"agree": 5, "disagree": 0}, "on_each_pair's_order": {"agree": 9, "disagree": 0, "too_close_to_tell": 1}, "mean_difference": 0.84, "mean_absolute_difference_as_percent_of_the_mean_size": 0.6, "mean_absolute_difference_in_changes_between_members_as_percent_of_their_mean_size": 6.2}}}]}